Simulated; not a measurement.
{"formula": "Rh3ZnIn2", "space_group": "P4/mmm", "property": "relaxed structure and formation energy", "method": {"name": "r²SCAN", "program": "dft", "known_error": "On alloys and other crystals with few anions or none in our tests, it missed measured formation enthalpies by 0.05 eV per atom and volumes by 1.5% on average. Its competing phases and elements may have used any of our builds. Put on one zero, their energies agreed within 0.13 meV per atom in nine of ten, but about one magnetic run in fifty ended in another state."}, "notes": ["A learned potential took the relaxation's first steps, and DFT finished it. No distortion of lower symmetry was looked for, except any that an order of spins or orbitals brings, so the crystal may be unstable against one.", "The hull is built from a list of measured and predicted phases of these elements, in the same method. Most of those were relaxed by a learned potential and then loosely by DFT, which in a few left the potential's cell as it was.", "In our tests the cohesive energies of 22 transition metals missed by 0.4 eV per atom on average, and a compound carries its elements' errors in proportion.", "The states at the Fermi level are averaged over about 0.1 eV.", "A label such as Rh1 counts that element's sites, in the structure's order.", "The formation energy is relative to fcc Rh, hcp Zn and tetragonal In.", "Our list of phases has no other structure of this formula, so none was compared."], "structure": {"cell": {"a": 3.139, "c": 9.356}, "sites": [["Rh", "1a", 0, 0, 0], ["Rh", "2g", 0, 0, 0.3466], ["Zn", "1d", 0.5, 0.5, 0.5], ["In", "2h", 0.5, 0.5, 0.1767]], "relaxed_in": "r²SCAN", "before_relaxation": {"source": "a calculated one from the Alexandria database", "space_group": "P4/mmm", "cell": {"a": 3.172, "c": 9.465}, "sites": [["Rh", "1a", 0, 0, 0], ["Rh", "2g", 0, 0, 0.3463], ["Zn", "1d", 0.5, 0.5, 0.5], ["In", "2h", 0.5, 0.5, 0.1763]]}}, "values": {"formation_energy_eV_per_atom": -0.516, "energy_above_hull_meV_per_atom": 0, "cohesive_energy_eV_per_atom": 4.28, "band_gap_eV": 0.0, "states_at_fermi_level_per_eV_per_atom": 0.23, "unenhanced_sommerfeld_coefficient_mJ_per_K2_per_mol_of_atoms": 0.55, "density_g_per_cm3": 10.87, "volume_Å3_per_atom": 15.37, "magnetic_order": "none", "dimensions_of_bonding": 3, "is_polar": false, "nearest_neighbours_Å": {"Rh–Zn": 2.64, "Rh–In": 2.73}, "neighbours": {"Rh1": "8 In at 2.77 Å and 4 Rh at 3.14 Å", "Rh2": "4 Zn at 2.64 Å, 4 In at 2.73 Å and 5 Rh (1 at 2.87 and 4 at 3.14 Å)", "Zn": "8 Rh at 2.64 Å and 2 In at 3.02 Å", "In": "8 Rh (4 at 2.73 and 4 at 2.77 Å), 1 Zn at 3.02 Å and 4 In at 3.14 Å"}, "shortest_distances_of_other_pairs_Å": {"Zn–Zn": 3.14}, "lowest_mixture_of_other_formulas": [{"formula": "Rh4ZnIn3", "space_group": "P4/mmm", "share_of_atoms": 0.667, "formation_energy_eV_per_atom": -0.517, "structure_is_from": "Alexandria"}, {"formula": "Rh2ZnIn", "space_group": "Fm-3m", "share_of_atoms": 0.333, "formation_energy_eV_per_atom": -0.507, "structure_is_from": "the Materials Project"}], "energy_above_that_mixture_meV_per_atom": -2}, "notes_on_the_results": {"notes": ["The relaxed crystal is itself among the listed phases, one from Alexandria.", "No lower state came from starting with parallel spins."]}, "run_times": {"relaxation_and_ground_state": ["The learned potential PET-MAD, first guess at the structure, which DFT may not use (6 atoms): 10 s on 4 vCPUs (AMD EPYC).", "r²SCAN single point, 5 runs (6 atoms): from 7 s (384 k-points, light settings) to 11 s (968 k-points) on 4 vCPUs (AMD EPYC), summing to 47 s.", "r²SCAN relaxation (6 atoms, 392 k-points, 5 steps): 11 s on 4 vCPUs (AMD EPYC).", "r²SCAN single point with band energies (6 atoms, 486 k-points, bands at 234 k-points): 20 s on 4 vCPUs (AMD EPYC).", "Together these used 5.9 vCPU-minutes."]}}